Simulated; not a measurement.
{"formula": "Sr3CaGe2", "space_group": "Ibam", "property": "dielectric response", "method": {"name": "r²SCAN perturbation theory, at 0 K", "program": "dft", "known_error": "In our tests against measurements, in r²SCAN, electronic permittivities of main-group and closed-shell compounds were typically 4% too high (65 crystals), and static ones from 20 to 40 were 16% off (20, mostly measured at room temperature)."}, "notes": ["In our tests on crystals that have gaps under 1.5 eV and no Pb or Bi, the electronic permittivity was up to 40% off.", "The indices and the reflectance, at normal incidence, hold well below the gap and above the vibrations, and the polarisability is by Clausius and Mossotti's relation. A single permittivity is a mean over directions, and the single index and the reflectance follow from the mean electronic permittivity. The principal indices are listed lowest first, and the birefringence is their spread.", "Tensors have x along a and y in the plane of a and b, and a Born tensor is that of the atom at its site's listed position, with a row for each direction of the field. An element's sites are numbered in the structure's order.", "The listed frequencies are harmonic, at Γ and transverse, with each degenerate set given once. Stability away from Γ wasn't calculated."], "caution": "Some of these results are doubtful; see the notes after them.", "values": {"static_permittivity": 36.0, "electronic_permittivity": 12.0, "ionic_permittivity": 24.0, "refractive_index": 3.47, "principal_refractive_indices": [3.384, 3.456, 3.571], "birefringence": 0.187, "reflectance_below_the_gap": 0.305, "electronic_polarisability_Å3_per_formula_unit": 38.5, "static_permittivity_tensor": [[28.0, 0, 0], [0, 18.9, 0], [0, 0, 61.2]], "electronic_permittivity_tensor": [[11.9, 0, 0], [0, 12.8, 0], [0, 0, 11.5]], "born_charges_e": [{"site": "Sr1", "mean": 1.21, "tensor": [[1.39, 0, 0], [0, 0.99, 0], [0, 0, 1.26]]}, {"site": "Sr2", "mean": 2.31, "tensor": [[2.2, -0.29, 0], [-0.44, 2.56, 0], [0, 0, 2.17]]}, {"site": "Ca", "mean": 1.32, "tensor": [[1.34, 0, 0], [0, 1.3, 0], [0, 0, 1.32]]}, {"site": "Ge", "mean": -3.58, "tensor": [[-3.57, -0.16, 0], [0.03, -3.71, 0], [0, 0, -3.46]]}], "infrared_active_frequencies_cm-1": [34, 50, 74, 84, 100, 108, 131, 144, 152, 156, 165, 195, 202], "permittivity_that_each_adds": [15.5, 3.2, 0.03, 0.95, 0.5, 0.05, 0.01, 1.08, 1.86, 0.0, 0.62, 0.08, 0.13], "other_optical_frequencies_cm-1": [43, 52, 53, 67, 70, 92, 93, 94, 102, 103, 114, 115, 123, 132, 155, 156, 163, 171, 184, 230], "highest_polar_longitudinal_frequency_cm-1": 207}, "structure": {"cell": {"a": 7.453, "b": 15.444, "c": 7.129}, "sites": [["Sr", "4a", 0, 0, 0.25], ["Sr", "8j", 0.1928, 0.3107, 0], ["Ca", "4b", 0.5, 0, 0.25], ["Ge", "8j", 0.2313, 0.6135, 0]], "relaxed_in": "r²SCAN", "starting_structure": "a calculated one from the Alexandria database"}, "ground_state": {"method": "r²SCAN", "program": "dft", "energy_above_hull_meV_per_atom": 68, "magnetic_order": "none"}, "notes_on_the_results": {"notes": ["The least direct gap is only 0.78 eV in r²SCAN, whose gaps are usually too narrow, so the electronic permittivity and the figures that grow with it may be too large. In our tests r²SCAN's ε∞ was 7% above measurement in GaAs, but 29% in Cu₂O, whose band edge has d states.", "Of the 24.0 that the ions add to the mean permittivity, 15.5 comes from the vibration at 34 cm⁻¹ (kinetic energy 71% Sr and 27% Ge) and 3.20 from that at 50 cm⁻¹ (64% Sr and 27% Ge). The polar vibrations' mean frequency, weighted by what each adds and taken over inverse squares, is 40 cm⁻¹.", "The lowest optical vibration's kinetic energy is 71% Sr and 27% Ge, and the highest one's 94% Ca.", "The structure's symmetry forbids piezoelectricity.", "The remaining notes are on the crystal's structure and ground state.", "At its size, the gap in r²SCAN is typically 20 to 40% too narrow, by our tests, and can be under half the real one."]}, "run_times": {"this_property": ["r²SCAN DFPT Γ-point phonons, permittivity and Born charges with their ground state (12 atoms, 96 k-points, 384-point k-mesh for the density and further k-points of its own for the field's response): 4.7 min on 16 vCPUs (Intel Xeon).", "r²SCAN DFPT Γ-point phonons with their ground state (12 atoms, 392 k-points): 3.4 min on 16 vCPUs (Intel Xeon).", "Together these used 2.1 vCPU-hours."]}}